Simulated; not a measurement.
{"formula": "Mg6SeS5", "space_group": "C2/m", "property": "point defect", "of": {"defect": "S on Se's site"}, "method": {"name": "r²SCAN supercell at one k-point, searched from several starting structures in PBEsol, corrected for its size, and set against HSE06's band edges", "program": "VASP 6.6.1, with our DFT code for the band edges and the permittivity, and pydefect 0.10.1 for the correction", "known_error": "This sort of defect wasn't checked systematically, but donors' levels deeper than 0.1 eV were 0.4 eV from measured ones on average, and anion vacancies' 0.6 eV, and localised holes were up to 0.8 eV too deep; formation energies were 0.5 eV off for Schottky and Frenkel pairs, nearly all in halides, and a like calculation of neutral oxygen vacancies was 0.8 eV off."}, "notes": ["Aligned by the mean electrostatic potential, HSE06's valence-band top lies 0.41 eV below r²SCAN's, and its conduction-band bottom 0.07 eV below r²SCAN's, whose gap is 3.20 eV with the supercell's settings. Unless it is said below, a deep level stays put while those edges move, so its depth changes by that edge's shift.", "The remaining notes are on the crystal's structure and ground state.", "The gap in r²SCAN is typically 20 to 30% too narrow, by our tests."], "caution": "Some of these results are doubtful; see the notes after them.", "structure": {"cell": {"a": 6.43, "b": 11.138, "c": 6.428, "beta": 109.47}, "sites": [["Mg", "4i", 0.2568, 0, 0.7463], ["Mg", "8j", 0.245, 0.3293, 0.7475], ["Se", "2a", 0, 0, 0], ["S", "2d", 0, 0.5, 0.5], ["S", "4g", 0, 0.3336, 0], ["S", "4h", 0, 0.1667, 0.5]], "relaxed_in": "r²SCAN", "starting_structure": "a calculated one from the Alexandria database"}, "values": {"host_band_gap_eV": 3.54, "stable_charges": [1, 0], "transition_levels": [{"charges": "+1/0", "above_valence_band_eV": 0.1, "below_conduction_band_eV": 3.44}], "formation_energy_with_fermi_level_at_valence_band_top_eV": {"+1": -0.11, "0": -0.02}, "formation_energy_with_fermi_level_in_mid_gap_eV": -0.02, "growth_for_these_energies": {"favours_the_defect": "most", "chemical_potentials_from_elements_at_0_K_eV": {"S": -0.41, "Se": 0.0}, "in_equilibrium_with": ["the phases into which the crystal would decompose, in its place", "solid MgS from the Materials Project"]}, "unpaired_electrons": {"+1": 1, "0": 0}}, "ground_state": {"method": "r²SCAN", "program": "our DFT code", "energy_above_hull_meV_per_atom": 9, "magnetic_order": "none"}, "notes_on_the_results": {"notes": ["Charges from +2 to −2 were calculated, in a supercell of 48 atoms whose images lie 9.8 Å apart. There, at one mean-value k-point, away from Γ, VASP relaxed 13 defect structures with PBEsol, and then, with r²SCAN, the best at each charge that the defect held. A relaxation stops, often at its first step in the second functional, once it is predicted to gain under 4 meV more in the first or 8 meV in the second, and that gain is counted. One that runs out of steps may have up to 50 meV left. The size correction (after Kumagai and Oba) uses a static permittivity of 15.3.", "At the level (+1/0) the hole is localised on a single Se (one with 6 Mg neighbours), though it is at the point of spreading. Its energy is taken from the orbital that it empties, in the distorted cell with that orbital filled, since r²SCAN would spread it out, and moves with the valence-band top from r²SCAN to HSE06. In our tests holes that spread this far over their neighbours came out 0.2 to 0.3 eV too deep in a cell of the usual size.", "At a charge of 0, it has 6 Mg at 2.62 Å, where Se had 6 Mg at 2.68 Å. At a charge of +1 the defect has the localised hole. 46% of its orbital is on one Se, with 10% on one S nearby. The Se's 6 bonds to Mg, of 2.68 Å, lengthen by between 0.07 and 0.17 Å.", "These energies put the crystal 9 meV per atom above its competing phases of other formulas, which is within the functional's error, so it is taken as level with them, which narrows the chemical potentials' range or fixes them.", "These further numbers aren't settled. The distortion that traps the hole costs 0.74 eV, so that its light would peak at 2.70 eV.", "With the Fermi level less than 0.11 eV above the valence-band top its energy is below zero, so it would form until it had pushed the Fermi level back. When neutral it costs about nothing, so it mixes freely with the host.", "At a charge of +1 the hole is no deeper than so loose a carrier can come out too deep, so it may not be localised at all. The level (+1/0) lies so near the valence-band top that the charge +1 may not be stable. An electron that might trap itself beside it wasn't sought. Only the nearest neighbours are listed, so longer bonds may be left out. HSE06 often makes so wide a gap too narrow, by a few tenths of an eV or, in the widest, by over 2 eV, so levels may lie further from one edge or both than is given, and one just inside the true gap may be missed. The edges' error also passes into the formation energies of charged states, and of those with a shallow or localised carrier."]}, "run_times": {"this_property": ["Our DFT code, r²SCAN single point (12 atoms, 36 k-points): 8 s on 4 vCPUs (AMD EPYC).", "Our DFT code, HSE06 single point with band energies (12 atoms, 3×3×3 k-mesh, bands at 3 k-points): 40 s on 16 vCPUs (AMD EPYC).", "Our DFT code, r²SCAN single point with band energies (12 atoms, 100 k-points, bands at 4 k-points): 9 s on 4 vCPUs (AMD EPYC).", "Our DFT code, r²SCAN DFPT Γ-point phonons, permittivity and Born charges with their ground state (12 atoms, 36 k-points, further k-points of its own for the field's response): 37 s on 16 vCPUs (AMD EPYC).", "pydefect, finite-size charge corrections, 17 runs: 1 to 2 s each on 4 vCPUs, summing to 31 s.", "Its runs, timed or not, include those on the perfect crystal, and any on an element, but not those behind its hull of competing phases."]}}